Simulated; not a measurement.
{"formula": "Ca2Fe2O5", "space_group": "Pnma", "property": "band gap", "method": {"name": "HSE06, without phonons or spin–orbit coupling", "program": "dft", "known_error": "In our tests on 44 magnetic insulators of 3d metals, HSE06 missed the measured gap, mostly an edge of absorption, by 0.7 eV on average, and was usually too wide."}, "notes": ["Excitations within a partly filled d shell can absorb light far below this gap.", "Coordinates of k are in the reciprocal axes of the conventional cell.", "The remaining notes are on the crystal's structure and ground state.", "r²SCAN+U can choose the wrong magnetic order, or give one to a crystal that really has none."], "structure": {"cell": {"a": 5.449, "b": 14.69, "c": 5.594}, "sites": [["Ca", "8d", 0.0282, 0.1083, 0.4785], ["Fe", "4a", 0, 0, 0], ["Fe", "4c", 0.054, 0.25, 0.9361], ["O", "4c", 0.4002, 0.25, 0.8723], ["O", "8d", 0.0299, 0.6406, 0.9229], ["O", "8d", 0.2285, 0.5179, 0.2714]], "relaxed_in": "r²SCAN+U (U = 2.5 eV on Fe)", "starting_structure": "a measured one from the Crystallography Open Database"}, "values": {"band_gap_eV": 3.26, "gap_type": "indirect", "valence_top_at": "zone-boundary point k = (0, 0, 0.5)", "conduction_bottom_at": "zone-boundary point k = (0.5, 0, 0)", "least_direct_gap_eV": 3.35, "least_direct_gap_at": "zone-boundary point k = (0, 0, 0.5)", "sizes_of_the_largest_moments_within_atomic_spheres_μB": {"Fe": 3.94, "O": 0.12}}, "measured": ["Measured: ordered moment 4.5 μB (for Fe, 4.2 K)."], "ground_state": {"method": "r²SCAN+U", "program": "dft", "energy_above_hull_meV_per_atom": 0, "band_gap_eV": 2.21, "magnetic_order": "antiferromagnetic"}, "run_times": {"this_property": ["HSE06 single point with band energies (36 atoms, 18 k-points, bands at 6 k-points, spin-polarised): 87 s on 16 vCPUs (AMD EPYC)."]}}